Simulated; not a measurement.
{"formula": "Zr13Rh2", "space_group": "P-1", "property": "orbital make-up of the electronic states", "method": {"name": "r²SCAN, with Löwdin's projections of the states", "program": "our DFT code", "known_error": "In our tests on 61 crystals, our DFT code and VASP agreed within 0.05 eV on a centre and 1 point on a share nine times in ten, but another choice of orbitals often changes a share by 10 to 60% of itself, and typically moves a centre by 0.1 eV, or by 0.3 for an early metal's d and 0.7 for a metal's p."}, "notes": ["Our DFT code projects the states on free atoms' orbitals, made orthogonal by Löwdin's method, and our own script averages over energy, so counts and shares are approximate.", "A shell's centre is the mean energy of the middle 80% of its filled states, over all its element's atoms, and its marks are the means around their 10% and 90% points. Its count includes its share of the bonds, so a formally empty shell has one too.", "Energies are from the Fermi level, and states are counted down to −12 eV, or −17 for Zr 4d. A shell may have gaps between its marks, so its centre is a mean and needn't be a level. Weight in a distant band can pull a mark far out, and the centre too.", "Densities of states are of both spins, and are converged to about 5%, except beside narrow peaks and in dips. Those at the Fermi level are averaged over about 0.1 eV, so beside a steep edge they take in its tail.", "The rest of the states lies in shells that aren't named, such as most elements' outer s, or in no orbital, as between the atoms. Most metals' empty p shells aren't projected on, so their neighbours' counts and shares take in part of that weight."], "structure": {"cell": {"a": 5.691, "b": 7.633, "c": 8.24, "alpha": 67.81, "beta": 80.76, "gamma": 82.59}, "sites": [["Zr", "1a", 0, 0, 0], ["Zr", "2i", 0.0475, 0.4145, 0.711], ["Zr", "2i", 0.2303, 0.1819, 0.2137], ["Zr", "2i", 0.2523, 0.5965, 0.9417], ["Zr", "2i", 0.2653, 0.9962, 0.6379], ["Zr", "2i", 0.4516, 0.3701, 0.4211], ["Zr", "2i", 0.4779, 0.7945, 0.1507], ["Rh", "2i", 0.1382, 0.7753, 0.4554]], "relaxed_in": "r²SCAN", "starting_structure": "a calculated one from the Alexandria database"}, "values": {"filled_shells": {"Zr 4d": {"electrons_per_atom": 3.1, "centre_eV": -1.53, "lower_mark_eV": -3.4, "upper_mark_eV": -0.3}, "Rh 4d": {"electrons_per_atom": 8.3, "centre_eV": -3.19, "lower_mark_eV": -3.8, "upper_mark_eV": -1.7}}, "states_at_the_fermi_level_per_eV_per_atom": 1.06, "mean_states_per_eV_per_atom_in_ranges_from_the_fermi_level": {"−1.5 to 0 eV": 1.1, "−0.3 to 0 eV": 1.1, "0 to 0.3 eV": 1.12, "0 to 1.5 eV": 1.17}, "shares_at_the_fermi_level_percent": {"Zr 4d": 81, "Rh 4d": 5, "the rest": 14}, "states_at_the_fermi_level_per_eV_per_atom_of_its_element": {"Zr 4d": 1.0, "Rh 4d": 0.37}}, "ground_state": {"method": "r²SCAN", "program": "our DFT code", "energy_above_hull_meV_per_atom": 42, "magnetic_order": "none"}, "notes_on_the_results": {"notes": ["Within 1.5 eV of the Fermi level the density of states, per eV and atom and averaged over about 0.1 eV, is highest (1.37) at +0.85 eV. Within 1.5 eV of the Fermi level it is lowest (0.96) at −1.45 eV."]}, "run_times": {"this_property": ["Our DFT code, r²SCAN single point with density of states (15 atoms, 175 k-points, 1,080-point k-mesh for the density of states): 2.3 min on 16 vCPUs (AMD EPYC)."]}}